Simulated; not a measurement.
{"formula": "SrRuO4", "space_group": "I4_1/a", "property": "phonon spectrum", "method": {"name": "harmonic phonons by finite displacements in r²SCAN", "program": "Our DFT code for the forces and phonopy 4.13 for the interpolation, with our own scripts for the force constants and sums", "known_error": "In our tests of r²SCAN on magnetic insulators, mostly with a U, the highest optical frequency at Γ, without any longitudinal shift, was typically 1% from the measured one and at worst 35% (17 crystals), and the entropy, which lacks the spins' part, up to 22% too low (4)."}, "notes": ["The force constants are from frozen waves at 8 distinct wavevectors, on a superlattice that is at least 10 Å across.", "Its magnetic state has less symmetry than its space group, as has any distortion that comes with it, which can split modes, and where it makes two kinds of one named point, the softer is listed.", "The LO–TO splitting is from Born charges and ε∞ found by perturbation theory in our DFT code with PBEsol+U, on the crystal as relaxed in PBEsol+U, with a U of 3.5 eV on Ru, so the longitudinal modes and the highest frequency are less sure than the rest.", "The sums over the modes are given whether or not the crystal survives to each temperature, and leave out anharmonicity, thermal expansion and the spins' part.", "An instability between the calculated wavevectors could be missed, as could a weak one to a uniform strain.", "The Debye temperature is that of a Debye spectrum with the same mean frequency, and can lie far from the usual one, which rests on the sound waves.", "The dispersion's lines are in the reciprocal axes of the conventional cell, and run from Γ up to the wave that doubles the primitive cell. A point with * is interpolated, which is least sure for the lowest branches, and can make a real mode imaginary. At ζ = 0 the longitudinal modes have their shift for that direction. The moments make some equivalent directions unlike. Each line is only one of those, and its indices don't say which.", "Wavevectors q are in the reciprocal axes of the conventional cell.", "The remaining notes are on the crystal's structure and ground state.", "r²SCAN can choose the wrong magnetic order, or give one to a crystal that really has none."], "caution": "The crystal's structure or ground state is in some doubt; see the notes after the results.", "values": {"has_imaginary_modes": false, "highest_frequency_cm-1": 846, "optical_frequencies_at_gamma_cm-1": [75, 78, 78, 99, 99, 132, 132, 137, 159, 159, 160, 176, 179, 207, 219, 219, 249, 249, 296, 298, 302, 303, 318, 353, 371, 749, 749, 753, 759, 759, 787, 825, 846], "frequencies_at_zone_boundary_cm-1": {"q = (0, 0, 1)": [49, 49, 69, 69, 85, 85, 100, 100, 131, 131, 138, 138, 154, 154, 181, 181, 188, 188, 273, 273, 284, 285, 300, 300, 312, 312, 364, 364, 748, 748, 760, 760, 813, 813, 833, 833], "q = (1/2, 0, 1/2)": [52, 68, 79, 86, 97, 108, 115, 123, 127, 128, 141, 144, 150, 162, 170, 176, 202, 219, 226, 269, 279, 288, 300, 310, 316, 331, 335, 349, 750, 751, 756, 768, 780, 828, 834, 838], "q = (1/2, 1/2, 0)": [57, 58, 76, 76, 100, 101, 104, 105, 132, 133, 142, 142, 152, 152, 174, 174, 219, 220, 248, 251, 281, 282, 298, 300, 327, 328, 334, 335, 754, 755, 772, 772, 800, 801, 829, 829]}, "dispersion_cm-1": {"(ζ, 0, 0)": {"ζ = 0": [0, 0, 0, 75, 78, 99, 99, 118, 132, 132, 137, 159, 160, 176, 179, 181, 207, 219, 219, 249, 290, 296, 298, 302, 303, 318, 353, 371, 749, 749, 753, 759, 787, 825, 828, 846], "ζ = 1/2*": [59, 68, 82, 86, 90, 106, 109, 120, 132, 133, 142, 146, 156, 159, 171, 177, 183, 218, 249, 255, 270, 299, 303, 309, 316, 330, 334, 349, 750, 752, 756, 768, 780, 829, 831, 839], "ζ = 1": [49, 49, 69, 69, 85, 85, 100, 100, 131, 131, 138, 138, 154, 154, 181, 181, 188, 188, 273, 273, 284, 285, 300, 300, 312, 312, 364, 364, 748, 748, 760, 760, 813, 813, 833, 833]}, "(ζ, ζ, 0)": {"ζ = 0": [0, 0, 0, 75, 78, 99, 99, 118, 132, 132, 137, 159, 160, 176, 179, 181, 207, 219, 219, 249, 290, 296, 298, 302, 303, 318, 353, 371, 749, 749, 753, 759, 787, 825, 828, 846], "ζ = 1/4*": [43, 47, 81, 88, 93, 101, 106, 115, 124, 127, 144, 146, 166, 168, 178, 183, 184, 227, 236, 252, 266, 300, 304, 305, 310, 319, 341, 357, 751, 758, 761, 765, 779, 824, 828, 840], "ζ = 1/2": [57, 58, 76, 76, 100, 101, 104, 105, 132, 133, 142, 142, 152, 152, 174, 174, 219, 220, 248, 251, 281, 282, 298, 300, 327, 328, 334, 335, 754, 755, 772, 772, 800, 801, 829, 829]}, "(0, 0, ζ)": {"ζ = 0": [0, 0, 0, 75, 78, 78, 99, 99, 132, 132, 137, 159, 159, 160, 176, 207, 219, 219, 243, 249, 249, 296, 298, 302, 303, 318, 371, 372, 749, 749, 759, 759, 787, 820, 825, 846], "ζ = 1/2*": [30, 30, 56, 74, 75, 83, 103, 103, 126, 126, 129, 154, 162, 162, 177, 197, 200, 200, 257, 264, 264, 299, 301, 301, 305, 313, 367, 369, 748, 748, 760, 760, 796, 819, 827, 842], "ζ = 1": [49, 49, 69, 69, 85, 85, 100, 100, 131, 131, 138, 138, 154, 154, 181, 181, 188, 188, 273, 273, 284, 285, 300, 300, 312, 312, 364, 364, 748, 748, 760, 760, 813, 813, 833, 833]}}, "density_of_states": {"bin_width_cm-1": 50, "percent_of_modes": [2, 13, 18, 13, 7, 9, 14, 2, 0, 0, 0, 0, 0, 0, 2, 12, 9]}, "mean_frequency_cm-1": 323, "mean_frequency_by_element_cm-1": {"Sr": 130, "Ru": 222, "O": 396}, "debye_temperature_of_the_mean_frequency_K": 619, "widest_gap_cm-1": 375, "branch_groups": [{"branches": 28, "range_cm-1": [0, 372], "kinetic_energy_percent": {"O": 61, "Sr": 21, "Ru": 18}}, {"branches": 8, "range_cm-1": [747, 846], "kinetic_energy_percent": {"O": 88, "Ru": 12}}], "zero_point_energy_meV_per_atom": 60.0, "vibrational_free_energy_meV_per_atom": {"50 K": 60, "100 K": 57, "200 K": 43, "298 K": 21, "600 K": -84, "1000 K": -279}, "vibrational_entropy_J_per_K_mol_atoms": {"50 K": 2.6, "100 K": 8.2, "200 K": 18.0, "298 K": 25.3, "600 K": 40.4, "1000 K": 52.6}, "isochoric_heat_capacity_J_per_K_mol_atoms": {"50 K": 5.1, "100 K": 11.2, "200 K": 16.9, "298 K": 19.7, "600 K": 23.1, "1000 K": 24.2}, "isochoric_specific_heat_at_298_K_J_per_g_K": 0.469, "mean_on_site_force_constant_N_per_m": {"Sr": 102, "Ru": 657, "O": 214}, "rms_displacement_along_one_axis_at_298_K_Å": {"Sr": 0.097, "Ru": 0.097, "O": 0.122}, "rms_displacement_along_one_axis_at_0_K_Å": {"Sr": 0.042, "Ru": 0.039, "O": 0.067}, "rms_displacement_by_axis_at_298_K_Å": {"Sr": {"c": 0.092, "perpendicular to c": 0.1}, "Ru": {"c": 0.111, "perpendicular to c": 0.089}, "O": {"c": 0.119, "perpendicular to c": 0.124}}}, "structure": {"origin_choice": 2, "cell": {"a": 5.379, "c": 12.095}, "sites": [["Sr", "4a", 0, 0.25, 0.125], ["Ru", "4b", 0, 0.25, 0.625], ["O", "16f", 0.1367, 0.0101, 0.7052]], "relaxed_in": "r²SCAN", "starting_structure": "a calculated one from the Open Quantum Materials Database"}, "ground_state": {"method": "r²SCAN", "program": "our DFT code", "energy_above_hull_meV_per_atom": 0, "magnetic_order": "antiferromagnetic"}, "notes_on_the_results": {"notes": ["The optical frequencies at Γ are without the shift of the longitudinal modes, which takes none above the highest.", "The zone's boundary is listed only where a wave doubles the cell. The softest mode there has 40% of its kinetic energy on Ru, 32% on O and 28% on Sr, and moves the atoms mostly perpendicular to c. O moves furthest.", "The forces are those of its calculated antiferromagnetic order at 0 K.", "The remaining notes are on the crystal's structure and ground state.", "An estimate puts this formula's other structure higher. It rests on a stored DFT result in VASP's r²SCAN, shifted by a fit to the scale of our DFT code's r²SCAN. Only the shift depends on a structure that a learned potential relaxed.", "Without a U, the gap in r²SCAN of a compound with moments on an open d shell can be several times too narrow.", "The ground state leaves out spin–orbit coupling, which is strong on Ru, and can change or remove the moments, and with them the order and any gap."]}, "run_times": {"this_property": ["Our DFT code, r²SCAN single point, 163 runs (spin-polarised): from 49 s (24 atoms, 192 k-points) to 8.3 min (48 atoms, 96 k-points) on 16 vCPUs, summing to 8.2 h.", "Our DFT code, PBEsol+U single point, 6 runs (24 atoms, spin-polarised): from 7 s (36 k-points) to 38 s (192 k-points) on 16 vCPUs, summing to 1.7 min.", "Our DFT code, PBEsol+U single point, 2 runs (24 atoms, 3×3×3 k-mesh, spin-polarised, light settings): 10 to 15 s each on 4 vCPUs (AMD EPYC).", "Our DFT code, PBEsol+U search for the lowest filling of the orbitals, 3 runs (24 atoms, 8 k-points, spin-polarised, light settings): 7 to 24 s each on 4 vCPUs (AMD EPYC), summing to 38 s.", "Our DFT code, PBEsol+U relaxation, 2 runs (24 atoms, 60 k-points, spin-polarised): 18 s (5 steps) and 25 s (7 steps) on 16 vCPUs.", "Our DFT code, PBEsol+U single point with band energies, 2 runs (24 atoms, 120 k-points, spin-polarised): 21 s (bands at 36 k-points) and 42 s (bands at 202 k-points) on 16 vCPUs (AMD EPYC).", "Our DFT code, PBEsol+U DFPT permittivity and Born charges with their ground state (24 atoms, 64 k-points, 64-point k-mesh for the field's response in a reduced basis, spin-polarised): 6.6 min on 16 vCPUs (AMD EPYC).", "phonopy, phonon spectrum and thermal properties from given force constants (12 atoms): 7 s on 4 vCPUs (AMD EPYC).", "phonopy, phonon density of states from given force constants (12 atoms): 4 s on 4 vCPUs (AMD EPYC).", "phonopy, phonon dispersion from given force constants (12 atoms): 2 s on 4 vCPUs (AMD EPYC).", "Together these used 133 vCPU-hours."]}}